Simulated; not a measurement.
{"formula": "CaCu4Al6", "space_group": "P-6m2", "property": "relaxed structure and formation energy", "method": {"name": "r²SCAN", "program": "dft", "known_error": "On alloys and other crystals with few anions or none in our tests, it missed measured formation enthalpies by 0.05 eV per atom and volumes by 1.5% on average. Its competing phases and elements may have used one too. Put on one zero, their energies agreed within 0.13 meV per atom in nine of ten, but about one magnetic run in fifty ended in another state."}, "notes": ["A learned potential took the relaxation's first steps, and DFT finished it. No distortion of lower symmetry was looked for, except any that an order of spins or orbitals brings, so the crystal may be unstable against one.", "The hull is built from a list of measured and predicted phases of these elements, in the same method. Most of those were relaxed by a learned potential and then loosely by DFT, which in a few left the potential's cell as it was.", "In our tests the cohesive energies of 22 transition metals missed by 0.4 eV per atom on average, and a compound carries its elements' errors in proportion.", "The states at the Fermi level are averaged over about 0.1 eV.", "A label such as Cu1 counts that element's sites, in the structure's order.", "The formation energy is relative to fcc Ca, fcc Cu and fcc Al.", "Our list of phases has no other structure of this formula, so none was compared."], "values": {"formation_energy_eV_per_atom": -0.295, "energy_above_hull_meV_per_atom": 21, "cohesive_energy_eV_per_atom": 3.86, "band_gap_eV": 0.0, "states_at_fermi_level_per_eV_per_atom": 0.27, "unenhanced_sommerfeld_coefficient_mJ_per_K2_per_mol_of_atoms": 0.63, "density_g_per_cm3": 4.44, "volume_Å3_per_atom": 15.52, "magnetic_order": "none", "dimensions_of_bonding": 3, "is_polar": false, "nearest_neighbours_Å": {"Cu–Al": 2.44, "Ca–Al": 3.16}, "neighbours": {"Ca": "12 Al (6 at 3.16 and 6 at 3.53 Å) and 6 Cu at 3.24 Å", "Cu1": "9 Al (3 at 2.44 and 6 at 2.56 Å)", "Cu2": "6 Al (2 at 2.50 and 4 at 2.54 Å), 2 Cu at 2.60 Å and 2 Ca at 3.24 Å", "Al1": "5 Cu (1 at 2.44 and 4 at 2.54 Å), 6 Al (2 at 2.79 and 4 at 2.93 Å) and 2 Ca at 3.53 Å", "Al2": "4 Cu (2 at 2.50 and 2 at 2.56 Å), 6 Al (2 at 2.77 and 4 at 2.93 Å) and 2 Ca at 3.16 Å"}, "lowest_mixture_of_other_formulas": [{"formula": "CaCu4Al8", "space_group": "I4/mmm", "share_of_atoms": 0.394, "formation_energy_eV_per_atom": -0.288, "structure_is_from": "the Materials Project"}, {"formula": "CaCu6Al5", "space_group": "Fddd", "share_of_atoms": 0.364, "formation_energy_eV_per_atom": -0.342, "structure_is_by_analogy": true}, {"formula": "CaCu2Al5", "space_group": "Immm", "share_of_atoms": 0.242, "formation_energy_eV_per_atom": -0.323, "structure_is_from": "Alexandria"}], "energy_above_that_mixture_meV_per_atom": 21}, "structure": {"cell": {"a": 7.019, "c": 4.003}, "sites": [["Ca", "1a", 0, 0, 0], ["Cu", "1c", "1/3", "2/3", 0], ["Cu", "3k", 0.7904, 0.2096, 0.5], ["Al", "3j", 0.534, 0.466, 0], ["Al", "3k", 0.2016, 0.7984, 0.5]], "relaxed_in": "r²SCAN", "before_relaxation": {"source": "a calculated one from the Alexandria database", "space_group": "P-6m2", "cell": {"a": 7.095, "c": 4.024}, "sites": [["Ca", "1a", 0, 0, 0], ["Cu", "1c", "1/3", "2/3", 0], ["Cu", "3k", 0.7916, 0.2084, 0.5], ["Al", "3j", 0.5335, 0.4665, 0], ["Al", "3k", 0.2012, 0.7988, 0.5]]}}, "notes_on_the_results": {"notes": ["The relaxed crystal is itself among the listed phases, one from Alexandria.", "No lower state came from starting with parallel spins."]}, "run_times": {"relaxation_and_ground_state": ["The learned potential PET-MAD, first guess at the structure, which DFT may not use (11 atoms): 12 s on 4 vCPUs (AMD EPYC).", "r²SCAN single point, 5 runs (11 atoms): from 9 s (225 k-points, light settings) to 22 s (225 k-points, spin-polarised, light settings) on 4 vCPUs (AMD EPYC), summing to 86 s.", "r²SCAN relaxation (11 atoms, 243 k-points, 4 steps): 27 s on 4 vCPUs (AMD EPYC).", "r²SCAN relaxation (11 atoms, 637 k-points, 4 steps): 13 s on 16 vCPUs (AMD EPYC).", "r²SCAN single point with band energies (11 atoms, 360 k-points, bands at 134 k-points): 12 s on 16 vCPUs (AMD EPYC).", "Together these used 15 vCPU-minutes."]}}